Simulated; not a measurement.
{"formula": "Tl2PuSbSe4", "space_group": "P2/m", "property": "effective masses", "method": {"name": "r²SCAN+rVV10 without spin–orbit coupling or phonons, as the bare bands' conductivity masses, averaged over each edge's carriers at 300 K", "program": "The DFT code and BoltzTraP2 26.3.1"}, "notes": ["A carrier's mass is the harmonic mean over directions.", "The distance to the next band is the least at one k-point, among the states within 0.1 eV of the edge.", "The moments are held in their order, which a real crystal may have lost at 300 K. Another order, even of nearly the same energy, can halve or double a heavy mass.", "In reality an actinide's 5f bands are much changed by spin–orbit coupling and by correlation, which are left out, so the figures for any edge that is made of them are only a rough guide.", "The remaining notes are on the crystal's structure and ground state.", "A partly filled 5f shell has several states in r²SCAN, and a calculation can end in one that is up to 0.1 eV per atom above the lowest, with another gap and another ranking of the magnetic orders.", "r²SCAN puts the filled 5f levels of plutonium too high and the empty ones too low, so the real gap may be much wider than r²SCAN's.", "The ground state's two gaps alone don't show whether spin–orbit coupling has inverted the bands.", "With spin–orbit coupling a gap in r²SCAN+rVV10 is usually too narrow, unless the bands are inverted, so it needn't be nearer the real one than the gap without.", "r²SCAN+rVV10 can choose the wrong magnetic order, or give one to a crystal that really has none."], "caution": "Some of these results are doubtful; see the notes after them.", "values": {"electron_mass_mₑ": 0.27, "electron_masses_by_direction_mₑ": {"along b": 0.19, "at 4° from [101]": 0.2, "at 9° from [10−1]": 1.6}, "electron_density_of_states_mass_mₑ": 0.59, "effective_density_of_conduction_states_at_300_K_per_cm3": 1.1e+19, "distance_to_the_next_conduction_band_of_its_spin_eV": 0.13, "hole_mass_mₑ": 8.6, "hole_masses_by_direction_mₑ": {"at 17° from [10−1]": 4.3, "along b": 16, "at 12° from [101]": 20}, "hole_density_of_states_mass_mₑ": 4.0, "effective_density_of_valence_states_at_300_K_per_cm3": 2e+20, "distance_to_the_next_valence_band_of_its_spin_eV": 0.0}, "structure": {"cell": {"a": 7.316, "b": 4.225, "c": 7.923, "beta": 107.89}, "sites": [["Tl", "1a", 0, 0, 0], ["Tl", "1e", 0.5, 0.5, 0], ["Pu", "1f", 0, 0.5, 0.5], ["Sb", "1g", 0.5, 0, 0.5], ["Se", "2m", 0.2386, 0, 0.7097], ["Se", "2n", 0.2654, 0.5, 0.2901]], "relaxed_in": "r²SCAN+rVV10", "starting_structure": "a calculated one from the Alexandria database"}, "ground_state": {"method": "r²SCAN+rVV10", "program": "dft", "energy_above_hull_meV_per_atom": 6, "magnetic_order": "antiferromagnetic"}, "notes_on_the_results": {"notes": ["Spin–orbit coupling, which is left out, takes much of r²SCAN+rVV10's gap, so the real masses may be far from these, and even several times lighter.", "The gap of these bands, 0.63 eV, is well under HSE06's, 1.06, so a light band's mass is probably too light.", "The magnetic cell is twice as large as the crystal's primitive cell. That folds the bands, so the next band can be the same one, brought from another wavevector.", "A check of the slopes at some points suggests that the interpolation makes the holes about 11% too heavy.", "The remaining notes are on the crystal's structure and ground state.", "The ground state's moments on plutonium are the spins alone, without the orbital moments that spin–orbit coupling brings. The real moments on plutonium, and their order, may be quite different, or they may vanish."], "on_the_method": {"known_error": "We have no test on magnets or on bands as narrow as its holes', whose masses depend strongly on the functional, and whose real carriers often hop as small polarons."}}, "run_times": {"this_property": ["r²SCAN+rVV10 single point with band energies, 6 runs (16 atoms, 100 k-points, spin-polarised): from 3.1 min (bands at 40 k-points) to 9.4 min (bands at 320 k-points) on 16 vCPUs (Intel Xeon), summing to 34 min.", "BoltzTraP2, band interpolation and Boltzmann transport (16 atoms, 16 bands, 745 irreducible k-points): 45 s on 4 vCPUs (AMD EPYC).", "Together these used 9.2 vCPU-hours."]}}